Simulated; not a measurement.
{"material": "amorphous B₇₃N₂₇ at 2.450 g/cm³", "nominal_atomic_percent": {"B": 73.0, "N": 27.0}, "how_its_cells_were_made": "Learned potentials (NEPs) cooled 6 melts of about 100 atoms (starting temperature 3600 to 3700 K) at 7.8 to 8.2 K/ps, at the stated density. Of several coolings of each, the amorphous one of lowest energy was annealed by the learned potential PET-MAD. The amorphous ones were 5 from NEP89. VASP, in r²SCAN+rVV10 without spin, then relaxed each glass's atoms at 0 K. Springs hindered gas molecules from forming while it was hot. The density is an input. So fast a quench leaves far more dangling bonds than a real film has, and the composition may really crystallise or unmix.", "remarks": ["Some of these results are doubtful; see the notes after them."], "cell": "Number 4 of 5. One cell's values scatter about the glass's.", "atoms_in_the_cell": {"B": 73, "N": 27}, "structure": {"method": "A learned potential's quench, last relaxed in r²SCAN+rVV10 by our DFT code.", "cubic_cell_side_angstrom": 9.249, "positions_angstrom": {"B": [[0.6, 4.21, 4.96], [4.97, 5.12, 2.65], [7.73, 7.61, 0.04], [5.33, 3.97, 6.04], [8.45, 2.95, 5.67], [8.65, 1.42, 1.59], [5.35, 6.83, 5.01], [4.28, 1.2, 7.5], [4.86, 0.71, 5.69], [7.16, 7.08, 4.76], [5.69, 1.68, 8.96], [7.29, 4.33, 6.12], [2.18, 7.62, 4.97], [6.76, 4.35, 9.21], [9.12, 4.15, 6.66], [7.11, 6.78, 7.82], [6.1, 4.27, 7.55], [4.21, 2.88, 9.17], [7.72, 5.39, 4.61], [2.83, 8.81, 0.58], [7.63, 6.26, 6.18], [5.5, 0.17, 8.24], [2.72, 5.18, 4.38], [4.38, 2.44, 6.17], [6.3, 9.11, 6.75], [5.13, 2.87, 7.67], [0.53, 5.76, 3.02], [5.16, 3.86, 1.23], [2.29, 2.13, 1.24], [7.7, 5.74, 9.01], [5.17, 8.34, 5.63], [6.31, 4.23, 4.61], [4.7, 6.7, 0.06], [2.38, 4.0, 8.6], [4.72, 5.21, 4.6], [4.91, 9.2, 4.23], [7.5, 2.61, 3.3], [8.05, 1.64, 6.89], [8.71, 2.17, 8.38], [5.94, 5.69, 8.5], [7.75, 6.43, 1.4], [0.62, 7.38, 1.09], [2.11, 4.53, 1.82], [5.04, 2.2, 1.2], [2.26, 6.39, 9.23], [5.0, 3.14, 2.82], [1.8, 0.81, 5.61], [6.16, 6.46, 2.18], [4.17, 1.22, 2.35], [2.39, 2.66, 3.68], [8.34, 0.05, 5.09], [8.03, 8.67, 2.85], [4.37, 6.57, 1.85], [6.9, 2.75, 8.3], [6.68, 2.76, 0.85], [4.98, 2.03, 4.6], [2.33, 5.78, 6.78], [8.43, 5.48, 7.4], [6.12, 8.61, 0.31], [0.04, 1.12, 4.07], [5.24, 8.19, 1.84], [4.46, 8.33, 0.07], [0.31, 2.42, 7.0], [2.11, 0.16, 3.13], [6.3, 7.33, 6.37], [2.6, 1.39, 7.94], [6.22, 5.87, 3.82], [5.28, 5.46, 0.91], [0.53, 0.1, 9.05], [7.01, 8.0, 1.65], [2.03, 8.21, 7.42], [2.71, 6.98, 2.46], [2.66, 3.2, 6.17]], "N": [[4.87, 9.25, 2.84], [9.16, 8.1, 0.09], [1.74, 1.23, 4.15], [1.76, 1.91, 6.66], [2.08, 5.58, 2.93], [2.08, 3.76, 4.77], [6.14, 2.92, 3.8], [2.33, 6.23, 5.39], [2.18, 6.81, 7.83], [9.11, 5.12, 4.1], [7.88, 8.24, 4.23], [2.32, 8.04, 3.54], [2.18, 4.98, 0.41], [1.94, 0.05, 8.51], [7.63, 0.42, 6.33], [1.93, 8.64, 6.02], [2.11, 7.46, 1.08], [3.93, 2.32, 3.52], [2.65, 0.73, 1.75], [9.01, 0.5, 2.67], [8.57, 2.46, 4.28], [9.15, 1.34, 0.24], [2.48, 4.36, 7.2], [2.02, 3.14, 2.22], [9.16, 6.47, 1.95], [2.64, 2.56, 9.07], [7.69, 2.44, 1.9]]}}, "density": {"method": "It's an input.", "g_per_cm3": 2.45}, "pressure": {"method": "The static pressure at that density, in r²SCAN+rVV10 by our DFT code.", "known_error": "It was within 1.5 GPa of VASP's in 19 films. It depends on the quench, and isn't a prediction of a deposited film's stress.", "gpa": -6.2}, "thermal_conductivity": {"method": "Calculated by the harmonic theory of Allen and Feldman, in r²SCAN+rVV10 without spin, by our plane-wave PAW DFT code. That relaxed the cell's atoms again at its volume, to 0.003 eV/Å, and found its force constants by perturbation theory, at 500 eV and the k-point (¼, ¼, ¼). They were interpolated to 4×4×4 wavevectors. The long-ranged forces of the Born charges are left out in this cell, and the levels there are smeared by 0.05 eV. A mode's diffusivity sums its couplings to the others by the heat flux, and we gave that sum's delta function a Gaussian's standard deviation of 2.2 meV, which is four spacings of the lower half of the modes. The modes have Bose–Einstein statistics, and the structure is frozen at every temperature. Anharmonicity, the long free paths of sound waves, any electrons' heat and a film's interfaces are left out.", "known_error": "It failed its check, and can read far too low. For 17 films of silicon nitride, silicon and carbon at room temperature, it gave a median 0.7 of the measured value, and 0.4 to 1.0 for eight in ten. It told them apart no better than one constant does. Hydrogenated silicon came out at a third of the measured value, and a bulk diamond-like carbon at under a tenth. Three carbon films read 0.8 to 1.5 at room temperature, and 0.4 to 0.9 at 100 K.", "cautions": ["Some of these results are doubtful; see the notes after them."], "at_300_k_w_per_m_k": 1.92, "along_x_y_and_z_at_300_k_w_per_m_k": [1.11, 2.21, 2.44], "by_temperature_w_per_m_k": {"100 K": 0.484, "150 K": 0.894, "200 K": 1.3, "250 K": 1.64, "300 K": 1.92, "400 K": 2.32, "500 K": 2.57, "600 K": 2.73}, "notes_on_the_results": {"cautions": ["In this cell, some interpolated modes away from Γ are imaginary, and are left out.", "In this cell, halving or doubling the Gaussian changes the value at 300 K by 11%.", "In this cell, halving or doubling the Gaussian changes the value at 100 K by 31%.", "Its response to a field was very uneven, or off by over 10% by the program's estimate, so it was run again without the field."]}}, "notes_on_the_results": {"remarks": ["1 of the 6 melts ended with crystallites or stacked layers, and is left out."]}, "run_times": ["r²SCAN+rVV10 relaxation, perturbation theory with a field and Allen–Feldman sums in our DFT code (100 atoms): 369 s on 16 vCPUs (AMD EPYC).", "r²SCAN+rVV10 relaxation, perturbation theory and Allen–Feldman sums in our DFT code (100 atoms): 273 s on 16 vCPUs (AMD EPYC)."]}